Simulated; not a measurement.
{"formula": "Sr2YVO6", "space_group": "C2/m", "property": "electric field gradients and quadrupole couplings", "method": {"name": "r²SCAN", "program": "dft", "known_error": "In our tests on 74 crystals, 83 quadrupole couplings of various elements lay typically 10% from the measured ones, and within 25% four times in five, though small ones can be far off."}, "notes": ["The gradients are for atoms at rest. Vzz is the tensor's principal value of largest size. A coupling is the size of eQVzz/h, for the isotope's tabulated quadrupole moment Q (Stone, IAEA, INDC(NDS)-0833, 2021). A site's number counts its element's sites in the structure's order.", "The remaining notes are on the crystal's structure and ground state.", "The gap in r²SCAN is typically 20 to 30% too narrow, by our tests."], "caution": "Some of these results are doubtful; see the notes after them.", "values": {"sites": {"Sr": {"Vzz_1e21_V_per_m2": -3.64, "asymmetry": 0.62, "isotope": "87Sr", "quadrupole_coupling_size_MHz": 26.9, "highest_NQR_line_MHz": 4.34}, "Y": {"Vzz_1e21_V_per_m2": -2.28, "asymmetry": 0.53}, "V": {"Vzz_1e21_V_per_m2": 0.41, "asymmetry": 0.33, "Vzz_axis": "along b", "isotope": "51V", "quadrupole_coupling_size_MHz": 0.52, "highest_NQR_line_MHz": 0.11}, "O1": {"Vzz_1e21_V_per_m2": -1.74, "asymmetry": 0.89, "isotope": "17O", "quadrupole_coupling_size_MHz": 1.08, "highest_NQR_line_MHz": 0.29}, "O2": {"Vzz_1e21_V_per_m2": 1.44, "asymmetry": 0.47, "isotope": "17O", "quadrupole_coupling_size_MHz": 0.894, "highest_NQR_line_MHz": 0.258}}}, "structure": {"cell": {"a": 9.828, "b": 5.697, "c": 5.76, "beta": 125.08}, "sites": [["Sr", "4i", 0.2473, 0, 0.7393], ["Y", "2a", 0, 0, 0], ["V", "2d", 0, 0.5, 0.5], ["O", "4i", 0.2721, 0, 0.201], ["O", "8j", 0.039, 0.2677, 0.3118]], "relaxed_in": "r²SCAN", "starting_structure": "a calculated one from the Alexandria database"}, "ground_state": {"method": "r²SCAN", "program": "dft", "energy_above_hull_meV_per_atom": 117, "magnetic_order": "none"}, "notes_on_the_results": {"notes": ["By Löwdin's projections, V's d orbitals hold 3.10 electrons, and dxy + dx²−y² − (dxz + dyz)/2 − dz² is 0.00, with z along the axis of Vzz. These counts move charge from anions to cations, so they compare only between sites with like neighbours, and to about 0.03 electron. A positive imbalance makes Vzz more positive, but uneven p orbitals, which aren't counted, often outweigh it.", "Where the asymmetry is near 1, Vzz's sign and axis say little."]}, "run_times": {"this_property": ["r²SCAN single point with electric field gradients (10 atoms, 300 k-points): 16 s on 4 vCPUs (AMD EPYC).", "r²SCAN single point (10 atoms, 300 k-points): 22 s on 4 vCPUs (AMD EPYC).", "Together these used 2.5 vCPU-minutes."]}}